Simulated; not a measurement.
{"formula": "Ca2Ge", "space_group": "Pnma", "property": "the band gap in LAK, TASK, mTASK or HLE17, semilocal stand-ins for a hybrid", "method": {"name": "a meta-GGA made for gaps, starting from the crystal as relaxed in r²SCAN", "program": "VASP 6.6.1", "settings": {"functional": "LAK"}, "run_in": "LAK", "in_general": "Each meta-GGA is self-consistent on the ground state's structure and magnetic order, without spin–orbit coupling. In our tests against measured gaps, mean errors for s–p semiconductors and wide-gap insulators were: TASK +0.1 and −0.5 eV, mTASK +0.4 and +0.5, LAK −0.2 and −2.4, HLE17 −0.3 and −1.7, and r²SCAN −0.6 and −2.5. All were low for oxides with empty d shells, and TASK averaged −0.7 in oxides and fluorides. VASP gives the levels, and our own scripts find the band edges. Any check in GPAW calls Libxc through a wrapper of our own for LAK and HLE17, and makes some of its PAW files afresh.", "caveats": ["This is the usual orthorhombic Ca₂Ge. A hexagonal structure has also been reported, whose bonds are implausible."]}, "values": {"band_gap_in_LAK_in_eV": 0.63, "excess_of_the_least_direct_gap_over_the_band_gap_in_LAK_in_eV": 0}, "structure": {"cell": {"a": 7.654, "b": 4.832, "c": 9.015}, "sites": [["Ca", "4c", 0.0188, 0.25, 0.1768], ["Ca", "4c", 0.1531, 0.25, 0.5757], ["Ge", "4c", 0.2536, 0.25, 0.8966]], "relaxed_in": "r²SCAN", "starting_structure": "a calculated one from the Materials Project"}, "notes_on_the_results": {"notes": ["Band gap in LAK, by VASP, on the structure that r²SCAN gave: 0.63 eV, direct, at Γ.", "Band gap in r²SCAN itself, by our DFT code in the ground state: 0.60 eV, direct, at Γ."]}, "run_times": {"this_calculation": ["VASP, LAK ground state and band-edge search (12 atoms, 60 k-points): 9.4 min on 16 vCPUs (AMD EPYC)."]}}